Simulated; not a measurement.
{"formula": "HfVGa", "space_group": "I4/mmm", "property": "magnetic ground state among collinear orders", "method": {"name": "r²SCAN", "program": "dft", "known_error": "On metals of V to Ni other than oxides and halides in our tests, it told rightly whether a magnet has a net moment or is an antiferromagnet in 82 of 96, made strong magnets' net moments 14% too large on average, and gave moments to 13 of 22 that have no magnetic order. Its competing phases and elements may have used any of our builds. Put on one zero, their energies agreed within 0.13 meV per atom in nine of ten, but about one magnetic run in fifty ended in another state."}, "notes": ["The moments are spins alone, and a site's is that within a sphere whose radius is about 0.4 of its atom's shortest bond.", "The values with spin–orbit coupling rest on a further run, with no atom moved and the spins started along c. All the others leave it out.", "Plain r²SCAN's moments in the antiferromagnetic metals that we tested were about right where the measured ones are large, but 1 to 2 μB too high where those are about 2 μB or less. Plain r²SCAN also gives moments, small or large, to many metals that have no magnetic order."], "caution": "Some of these results are doubtful; see the notes after them.", "structure": {"cell": {"a": 3.756, "c": 14.516}, "sites": [["Hf", "4e", 0, 0, 0.1766], ["V", "4c", 0, 0.5, 0], ["Ga", "4e", 0, 0, 0.3705]], "relaxed_in": "r²SCAN", "starting_structure": "a calculated one, made by putting other elements into a structure from the Materials Project or the Crystallography Open Database and relaxing it with the learned potential PET-OMat"}, "values": {"magnetic_order": "antiferromagnetic", "kind_of_order_is_decided_in_this_method": true, "net_moment_μB_per_formula_unit": 0.0, "site_moments_μB": {"V": [1.49, -1.49]}, "with_spin_orbit": {"sizes_of_spin_moments_μB": {"V": 1.5}}, "without_it_on_the_same_k_points": {"sizes_of_spin_moments_μB": {"V": 1.5}}, "list_of_orders": [{"order": "the ground state's order (spins opposed in half of the V–V pairs at 2.66 Å, all at 3.76 Å and all at 7.26 Å)", "energy_meV_per_magnetic_atom": -67}, {"order": "spins opposed in all of the V–V pairs at 2.66 Å, none at 3.76 Å and none at 7.26 Å", "energy_meV_per_magnetic_atom": -66}, {"order": "spins opposed in all of the V–V pairs at 2.66 Å, none at 3.76 Å and all at 7.26 Å (1.2 μB on V)", "energy_meV_per_magnetic_atom": -55}, {"order": "spins opposed in half of the V–V pairs at 2.66 Å, all at 3.76 Å and none at 7.26 Å", "energy_meV_per_magnetic_atom": -49}, {"order": "no moments", "energy_meV_per_magnetic_atom": 0}]}, "ground_state": {"method": "r²SCAN", "program": "dft", "energy_above_hull_meV_per_atom": 17}, "notes_on_the_results": {"notes": ["By their coarse meshes of k-points, the list's energies can be several meV off.", "Spins are opposed in half of the V–V pairs at 2.66 Å and in all at 3.76 Å. Only some starts reach its moments, and DFT often gives such a metal moments that the real one lacks, so this one's may not be real.", "This is the lowest state found from 18 collinear starts. The list's distances and energies, per V, are from rougher runs with fewer k-points, on one structure close to the final one. With the two compared states relaxed and with the full k-points, this state lies 44 meV per V below the state without moments. The list leaves out further states, from −4.3 up.", "In its magnetic order, a distortion strains the crystal by up to 0.6%, which is averaged out in the structure that is given."]}}